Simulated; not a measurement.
{"formula": "LaAg3Al2", "space_group": "P6/mmm", "property": "lattice thermal conductivity", "of": {"temperature_K": 300}, "method": {"name": "the phonons' Boltzmann equation by relaxation times, with three-phonon and isotope scattering but none by electrons, and wave-like tunnelling between branches, on forces from r²SCAN", "program": "The DFT code and phono3py 4.13, with our own scripts for the force constants", "known_error": "In our tests near 300 K, some in PBEsol, crystals that were too anharmonic for this method or had imaginary modes came out at 0.3 to 4 times the measured value."}, "notes": ["The crystal is taken as perfectly ordered, and any mixing of its elements on one kind of site, as in a solid solution, would usually lower the conductivity, and greatly if their masses differ widely.", "As calculated, the crystal has no gap, or one of under 0.1 eV. Heat that electrons carry, which is most of a good metal's, is left out, and so is their scattering of phonons.", "Wavevectors q are in the reciprocal axes of the conventional cell.", "The remaining notes are on the crystal's structure and ground state.", "A real form can lie above another if it is made at high pressure or temperature. DFT can also misrank two forms, as r²SCAN puts rutile above anatase, and hcp Co above bcc."], "caution": "Some of these results are doubtful; see the notes after them.", "structure": {"cell": {"a": 5.738, "c": 4.253}, "sites": [["La", "1a", 0, 0, 0], ["Ag", "3g", 0.5, 0, 0.5], ["Al", "2c", "1/3", "2/3", 0]], "relaxed_in": "r²SCAN", "starting_structure": "a calculated one from the Materials Project"}, "values": {"conductivity_W_per_m_K": null}, "ground_state": {"method": "r²SCAN", "program": "dft", "energy_above_hull_meV_per_atom": 85, "magnetic_order": "none"}, "notes_on_the_results": {"notes": ["The conductivity isn't settled, since the fitted force constants give imaginary phonons, among them one of 14i cm⁻¹ at q = (1/2, 0, 1/6) (in the Brillouin zone of P6/mmm), with 63% of its kinetic energy on La, 22% on Al and 15% on Ag, so the crystal may be unstable at 0 K in this method, though the fit's error can be as large in a soft mode.", "With the imaginary modes simply left out, phono3py gives 1.6 W/(m K) at 300 K, as a mean over directions. That is by relaxation times and tunnelling, and without four-phonon scattering. It may be far off, and counts as no value. In our test in DFT, five real crystals with modes of up to 110i cm⁻¹ came out at 0.3 to 1.9 times their measured conductivities.", "Its harmonic spectrum, by frozen waves, leaves it unsettled whether any mode is imaginary. The lowest came out at 13i cm⁻¹ at q = (1/2, 0, 1/4).", "The remaining notes are on the crystal's structure and ground state.", "The crystal lies 85 meV per atom above another structure of this formula, one from the Materials Project in space group Cmmm."]}, "run_times": {"this_property": ["Drawing of randomly displaced supercells: 1 s on 4 vCPUs (AMD EPYC).", "r²SCAN single point, 96 runs: from 8 s (18 atoms, 54 k-points) to 88 s (30 atoms, 45 k-points) on 16 vCPUs, summing to 38 min.", "phono3py, harmonic phonons, after a fit of force constants to given forces (6 atoms, 1,815 q-points): 9 s on 16 vCPUs (AMD EPYC).", "phono3py, phonon Boltzmann transport by relaxation times with three-phonon scattering, after a fit of force constants to given forces (6 atoms, 1,815 q-points): 87 s on 16 vCPUs (AMD EPYC).", "Together these used 10 vCPU-hours."]}}